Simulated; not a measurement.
{"formula": "BiNi2O4", "space_group": "Fd-3m", "property": "magnetic moments under pressure", "method": {"name": "r²SCAN+U (U = 2.4 eV on Ni), from cells of slightly less and more volume with the shape and atoms relaxed, at 0 K", "program": "dft", "known_error": "In our tests of r²SCAN on three strongly magnetic metals, the net moment's fall with pressure was within 12% of the measured one in two of them, but three times too small in YFe₂, and in 29 crystals whose d ln m/d ln V was 1 or more, another meta-GGA found no magnetic order in half, and typically differed by a factor of two in the rest."}, "notes": ["The values leave out spin–orbit coupling.", "The remaining notes are on the crystal's structure and ground state.", "r²SCAN+U can choose the wrong magnetic order, or give one to a crystal that really has none."], "caution": "The crystal's structure or ground state is in some doubt; see the notes after the results.", "values": {"log_moment_slope_with_log_volume": 0.23, "hydrostatic_bulk_modulus_GPa": 159}, "structure": {"origin_choice": 2, "cell": {"a": 8.777}, "sites": [["Bi", "8a", 0.125, 0.125, 0.125], ["Ni", "16d", 0.5, 0.5, 0.5], ["O", "32e", 0.265, 0.265, 0.265]], "relaxed_in": "r²SCAN+U (U = 2.4 eV on Ni)", "starting_structure": "a calculated one from the Open Quantum Materials Database"}, "ground_state": {"method": "r²SCAN+U", "program": "dft", "energy_above_hull_meV_per_atom": 56, "magnetic_order": "ferromagnetic"}, "notes_on_the_results": {"notes": ["With 2% less and more volume (steps of 0.02 in ln V), and the shape and atoms relaxed, in the same magnetic order, the pressure changes by +3.33 and −3.05 GPa, which is a bulk modulus of 159 GPa.", "The integral of the spin density's size, which is 0.59 μB per atom, changes by −0.44% when squeezed and by +0.46% when stretched, so d ln m/d ln V is 0.23. The net moment changes by −0.001 and 0.000 μB per formula unit.", "The remaining notes are on the crystal's structure and ground state.", "The crystal comes out as a metal with its U, which suits insulators: a U favours moments, and an order of charges or orbitals that would open a gap can be missed."]}, "run_times": {"this_property": ["r²SCAN+U relaxation in a fixed cell, 3 runs (14 atoms, 8×8×8 k-mesh, spin-polarised): from 14 s (2 steps) to 16 s (3 steps) on 16 vCPUs (AMD EPYC), summing to 44 s."]}}